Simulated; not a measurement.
{"formula": "Ba3Mn2PtO9", "space_group": "R-3m", "property": "magnetocrystalline anisotropy and orbital moments", "method": {"name": "r²SCAN with spin–orbit coupling, in the projected form, by second variation", "program": "dft", "known_error": "On insulators with first-row d³ or high-spin d⁵ ions in our tests, it missed the measured anisotropy by up to 0.35 meV per magnetic atom. On eight of those in the DFT code, second variation missed by up to 0.13 meV, which was half of that crystal's measured value, and gave the wrong sign for one with a tiny anisotropy. r²SCAN has no unique form for spins that can tilt. On 60 random magnets with small cells, in the DFT code but with older PAW data and coarser k-meshes, the spin–orbit part in its multicollinear form, which we trust less, differed from the projected form's by a median of 21%, and had the other sign for 6. In the projected form, second variation came within 10% of self-consistent runs for 56 of the 58 of those that had both."}, "notes": ["Spin–orbit coupling is added to the collinear state by second variation. In r²SCAN the spin moments within atomic spheres are Mn ±2.46 μB. This calculation leaves out the U, so its moments and gap differ from the ground state's. Without spin–orbit coupling, and on a rough k-mesh, the gap is about 2.0 eV.", "With so heavy an element, second variation can be a third off a self-consistent result.", "None of the insulators with first-row d³ or high-spin d⁵ ions that we set against measurement had a measured anisotropy over 0.3 meV per magnetic atom. Where the calculated one was larger, PBE and r²SCAN have differed by as much as a factor of two or three.", "The anisotropy is for 0 K, and includes the dipolar energy. We haven't tested the orbital moments against measurements.", "The remaining notes are on the crystal's structure and ground state.", "In our tests on oxides, the gap in r²SCAN with a U missed measured ones by 0.5 eV on average, and was about as often too wide as too narrow.", "With spin–orbit coupling a gap in r²SCAN+U is usually too narrow, so it needn't be nearer the real one than the gap without.", "r²SCAN+U can choose the wrong magnetic order, or give one to a crystal that really has none."], "structure": {"cell": {"a": 5.663, "c": 21.804}, "sites": [["Ba", "3a", 0, 0, 0], ["Ba", "6c", 0, 0, 0.2228], ["Mn", "6c", 0, 0, 0.3793], ["Pt", "3b", 0, 0, 0.5], ["O", "9e", 0.5, 0, 0], ["O", "18h", 0.1495, 0.8505, 0.5633]], "relaxed_in": "r²SCAN+U (U = 1.7 eV on Mn)", "starting_structure": "a guess, made by putting other elements into another crystal's structure, and relaxing or resizing it with learned potentials"}, "values": {"anisotropy_constant_MJ_per_m3": -0.75, "anisotropy_energy_meV_per_magnetic_atom": -0.47, "easy_plane_at_right_angles_to": "c", "direction_is_clear_of_the_known_error": true, "orbital_moments_μB": {"spins along c": {"Mn": -0.003}, "spins along a": {"Mn": -0.019}}}, "ground_state": {"method": "r²SCAN+U", "program": "dft", "energy_above_hull_meV_per_atom": 7, "magnetic_order": "antiferromagnetic"}, "notes_on_the_results": {"notes": ["In the calculated order, spins are opposed in all of the Mn–Mn pairs at 3.83 Å and in all at 5.26 Å. The real crystal's pattern can be another.", "The spins lie in the plane at right angles to c. Along c they cost 0.47 meV per magnetic atom more, so K = −0.75 MJ/m³.", "In meV per magnetic atom, the energy along a less that along c is made of −0.46 from spin–orbit coupling in second variation and −0.01 from the dipolar fields between the atoms (without a sample's shape). Half the change in each element's spin–orbit energy is Ba +0.04, Mn −0.32, Pt −0.19, O +0.01. That splits what two elements cause together equally between them, and would add up to the first part if second order were exact.", "Orbital moments are means over a site's atoms, projected on orthogonalised (Löwdin) atomic orbitals, in second variation, and positive where parallel to the atom's spin.", "The dipolar part is summed over the spin density of the run without spin–orbit coupling. It leaves out each atom's field on itself, taking an atom to be all the points that lie nearest to it.", "In its projected form, r²SCAN sees the spin density only along the direction that is being tested, so a tilt of the spins away from that direction has no exchange field.", "The finest k-mesh has 512 points, with a smearing of 0.05 eV. The directions are compared by their free energies at that smearing. The PAW data and the cutoff, of 627 eV, are the defaults of the DFT code."]}, "run_times": {"this_property": ["r²SCAN single point (15 atoms, 4×4×4 k-mesh, spin-polarised): 18 s on 4 vCPUs (Intel Xeon).", "NumPy and SciPy, dipolar sum over the spin density: 10 s on 4 vCPUs (Intel Xeon).", "r²SCAN single point with force-theorem magnetic anisotropy, continued from the converged state (15 atoms, 4×4×4 k-mesh, 8×8×8 k-mesh for the non-self-consistent bands, spin-polarised): 2.7 min on 4 vCPUs (Intel Xeon).", "Together these used 13 vCPU-minutes."]}}